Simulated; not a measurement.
{"material": "amorphous Si₄₄Ca₄₀Al₁₆ oxide", "nominal_atomic_percent": {"Al": 6.35, "Ca": 15.87, "O": 60.32, "Si": 17.46}, "how_its_cells_were_made": "The learned potential PET-MAD-S 1.6 cooled 6 melts of about 99 atoms (starting temperature 3800 to 4400 K) at 84 to 96 K/ps, with its pressure corrected to DFT's, to 45% of their starting temperature, and then to 300 K in a few ps. VASP, in r²SCAN+rVV10 without spin, then relaxed each glass's atoms and volume at 0 K. Springs kept the hot anions from pairing. So fast a quench leaves more disorder than a real glass has, and the composition may really crystallise or unmix.", "cell": "Number 6 of 6. One cell's values scatter about the glass's.", "atoms_in_the_cell": {"Al": 8, "Ca": 16, "O": 62, "Si": 17}, "structure": {"method": "A learned potential's quench, last relaxed in r²SCAN+rVV10 by our DFT code.", "cubic_cell_side_angstrom": 11.269, "positions_angstrom": {"Al": [[3.27, 11.15, 0.43], [7.46, 5.01, 6.51], [1.23, 6.65, 8.86], [9.93, 3.51, 10.64], [5.78, 1.16, 10.12], [0.85, 1.86, 0.18], [9.61, 3.24, 5.31], [1.56, 4.7, 11.25]], "Ca": [[3.76, 8.67, 7.78], [2.87, 5.3, 3.53], [10.59, 1.65, 7.96], [2.95, 7.41, 0.57], [7.28, 8.56, 5.35], [8.84, 0.02, 10.65], [8.79, 7.41, 9.03], [3.03, 1.84, 9.13], [6.09, 3.39, 4.04], [6.46, 6.26, 1.68], [10.23, 4.69, 2.14], [10.91, 9.35, 5.42], [2.88, 1.97, 5.36], [3.13, 9.36, 4.43], [0.65, 10.96, 2.39], [3.94, 3.24, 1.03]], "O": [[8.58, 6.08, 2.67], [7.08, 1.99, 10.94], [8.68, 3.83, 0.56], [11.07, 6.94, 2.77], [1.69, 3.6, 4.12], [8.02, 3.95, 5.23], [9.35, 7.94, 4.55], [4.28, 1.23, 11.04], [4.14, 5.46, 5.97], [7.62, 2.14, 2.25], [0.96, 9.18, 3.76], [5.32, 1.89, 8.6], [4.21, 9.66, 0.17], [4.68, 8.01, 5.48], [6.48, 4.12, 7.62], [6.65, 6.37, 5.79], [10.17, 9.12, 7.66], [1.99, 6.05, 10.27], [8.77, 5.71, 7.4], [7.57, 0.61, 4.23], [5.4, 8.39, 9.57], [6.1, 3.98, 1.36], [9.1, 8.51, 1.89], [7.6, 8.96, 7.77], [3.22, 10.76, 8.54], [1.16, 8.75, 1.2], [1.92, 9.84, 6.46], [8.72, 10.38, 5.97], [8.01, 10.83, 1.69], [6.78, 8.77, 3.14], [10.96, 5.98, 8.51], [1.12, 1.09, 4.16], [3.15, 11.21, 2.2], [6.38, 10.79, 10.2], [2.39, 6.32, 7.58], [6.8, 8.79, 0.52], [4.2, 2.31, 3.11], [1.64, 0.33, 0.03], [5.05, 2.63, 5.95], [2.54, 4.94, 1.39], [9.51, 1.56, 5.84], [1.76, 1.29, 7.27], [5.17, 5.81, 3.68], [5.69, 0.3, 2.41], [3.82, 3.86, 7.96], [1.97, 3.05, 10.71], [0.51, 10.87, 8.57], [1.1, 8.38, 9.0], [0.63, 2.26, 1.88], [10.51, 1.82, 10.66], [10.44, 3.12, 3.78], [10.6, 3.93, 6.6], [8.9, 0.13, 8.42], [4.89, 6.44, 11.25], [9.7, 3.69, 8.93], [4.79, 6.3, 8.48], [2.53, 7.38, 2.95], [11.1, 4.57, 0.1], [10.05, 10.98, 3.87], [10.05, 9.4, 10.17], [4.08, 0.1, 4.61], [7.15, 6.35, 9.94]], "Si": [[9.46, 7.38, 3.06], [3.74, 5.46, 7.56], [5.67, 9.46, 10.77], [7.31, 3.04, 0.88], [7.64, 9.2, 1.89], [5.3, 3.07, 7.46], [0.69, 2.49, 3.52], [10.06, 4.83, 7.83], [11.14, 9.43, 9.02], [9.04, 0.33, 4.9], [8.73, 10.05, 7.59], [1.91, 10.97, 7.62], [5.16, 6.49, 5.16], [7.23, 0.63, 2.65], [4.26, 0.68, 3.14], [1.07, 8.04, 2.62], [5.62, 6.73, 9.85]]}}, "density": {"method": "The volume that VASP's r²SCAN+rVV10 gave after the learned potential's quench.", "known_error": "It was 4% from the measured density (root mean square) in 45 oxide glasses and dense films.", "g_per_cm3": 2.7}, "thermal_conductivity": {"method": "Calculated by the harmonic theory of Allen and Feldman, in r²SCAN+rVV10 without spin, by our plane-wave PAW DFT code. That relaxed the cell's atoms again at its volume, to 0.003 eV/Å, and found its force constants by perturbation theory, at 500 eV and Γ. They were interpolated to 4×4×4 wavevectors, with the long-ranged forces of the Born charges. A mode's diffusivity sums its couplings to the others by the heat flux, and we gave that sum's delta function a Gaussian's standard deviation of 1.2 meV, which is four spacings of the lower half of the modes. The modes have Bose–Einstein statistics, and the structure is frozen at every temperature. Anharmonicity, the long free paths of sound waves, any electrons' heat and a film's interfaces are left out.", "known_error": "It usually reads low, and it failed its check on films. For about 55 bulk oxide glasses at room temperature, it gave a median 0.8 of the measured value, and 0.65 to 1.1 for eight in ten. About a quarter of those were measured as diffusivities, which we multiplied by our own heat capacities. For 19 oxide and nitride films the median was 0.8 too, but that range was 0.5 to 1.6, and it predicted the changes between one laboratory's films no better than assuming none. In–Zn and In–Ga–Zn oxides read 0.45 to 0.75, and no oxide of Hf or Zr could be checked. Other temperatures are nearly unchecked, and the cold values can be much lower still, as Si₃N₄'s was at 100 K.", "at_300_k_w_per_m_k": 0.813, "along_x_y_and_z_at_300_k_w_per_m_k": [0.864, 0.8, 0.773], "by_temperature_w_per_m_k": {"100 K": 0.439, "150 K": 0.595, "200 K": 0.695, "250 K": 0.763, "300 K": 0.813, "400 K": 0.877, "500 K": 0.917, "600 K": 0.942}}, "dielectric_response": {"method": "Perturbation theory in r²SCAN+rVV10 by our DFT code, on a shifted 2×2×2 mesh, with the ions' part from the harmonic modes at Γ. One soft mode can dominate that part in a cell.", "known_error": "These weren't themselves checked against measurements. In 356 oxide cells both constants were a median 2% above those of a method in VASP, whose static constant erred by about 25% against measured oxides. That one was 1.6 to 1.8 times too high for five of nine films with much La or Zr, and only 0.4 to 0.6 of the four highest measured constants, those of Nb₂O₅, SrTa₂O₆, LaLuO₃ and a bismuth borate.", "electronic_dielectric_constant": 2.58, "static_dielectric_constant": 7.68, "mean_born_charges_e": {"Al": 2.58, "Ca": 2.32, "O": -1.75, "Si": 2.98}}, "run_times": ["r²SCAN+rVV10 relaxation, perturbation theory with a field and Allen–Feldman sums in our DFT code (103 atoms): 541 s on 16 vCPUs (AMD EPYC)."]}